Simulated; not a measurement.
{"formula": "MgCoCr4O8", "space_group": "I-4m2", "property": "electronic permittivity and Born charges", "method": {"name": "HSE06 perturbation theory, with the ions held, on the structure from r²SCAN+U (U = 2.3 eV on Co and 1 eV on Cr), in its magnetic order and averaged over that order's domains", "program": "dft", "known_error": "In our tests of HSE06 on 15 magnetic insulators, beside four in which it gave no value or didn't finish, the electronic permittivity was typically 6% from the measured one, and no crystal's mean error was much over 10%, except in two compounds of Eu, whose values were 20 and 51% too high."}, "notes": ["The indices and the reflectance, at normal incidence, hold well below the gap and above the vibrations, and the polarisability is by Clausius and Mossotti's relation. A single permittivity is a mean over directions, and the single index and the reflectance follow from the mean electronic permittivity. The principal indices are listed lowest first, and the birefringence is their spread.", "Tensors have x along a and y in the plane of a and b, and a Born tensor is that of the atom at its site's listed position, with a row for each direction of the field. An element's sites are numbered in the structure's order.", "The structure's stability wasn't tested in HSE06.", "The remaining notes are on the crystal's structure and ground state.", "In our tests on oxides, the gap in r²SCAN with a U missed measured ones by 0.5 eV on average, and was about as often too wide as too narrow.", "r²SCAN+U can choose the wrong magnetic order, or give one to a crystal that really has none."], "caution": "The crystal's structure or ground state is in some doubt; see the notes after the results.", "structure": {"cell": {"a": 5.915, "c": 8.311}, "sites": [["Mg", "2a", 0, 0, 0], ["Co", "2c", 0, 0.5, 0.25], ["Cr", "8i", 0.2504, 0, 0.3743], ["O", "8i", 0.2263, 0, 0.6139], ["O", "8i", 0.2734, 0, 0.1347]], "relaxed_in": "r²SCAN+U (U = 2.3 eV on Co and 1 eV on Cr)", "starting_structure": "a calculated one from the Open Quantum Materials Database"}, "values": {"electronic_permittivity": 4.32, "refractive_index": 2.08, "principal_refractive_indices": [2.077, 2.077, 2.08], "birefringence": 0.003, "reflectance_below_the_gap": 0.123, "electronic_polarisability_Å3_per_formula_unit": 18.2, "electronic_permittivity_tensor": [[4.32, 0, 0], [0, 4.32, 0], [0, 0, 4.33]], "born_charges_e": [{"site": "Mg", "mean": 2.24}, {"site": "Co", "mean": 2.32, "tensor": [[2.32, 0, 0], [0, 2.32, 0], [0, 0, 2.31]]}, {"site": "Cr", "mean": 3.0, "tensor": [[3.6, 0, -0.87], [0, 2.42, 0], [-0.86, 0, 2.97]]}, {"site": "O1", "mean": -2.11, "tensor": [[-2.14, 0, -0.03], [0, -2.09, 0], [-0.05, 0, -2.1]]}, {"site": "O2", "mean": -2.03, "tensor": [[-1.91, 0, 0.19], [0, -2.16, 0], [0.2, 0, -2.0]]}]}, "ground_state": {"method": "r²SCAN+U", "program": "dft", "energy_above_hull_meV_per_atom": 1, "magnetic_order": "antiferromagnetic"}, "notes_on_the_results": {"notes": ["The remaining notes are on the crystal's structure and ground state.", "The crystal's structure is within 0.1 Å of space group F-43m.", "In rougher runs, whose k-points may differ, another magnetic order lies only 0.5 meV per Co or Cr atom above the one that is given, and has a gap in r²SCAN+U that is about 0.3 eV narrower.", "In its magnetic order, a distortion strains the crystal by up to 0.4% and shifts atoms by up to 0.01 Å, which is averaged out in the structure that is given."]}, "run_times": {"this_property": ["HSE06 single point (28 atoms, 15 k-points, spin-polarised): 2.5 min on 16 vCPUs (AMD EPYC).", "HSE06 DFPT permittivity and Born charges with their ground state (28 atoms, 15 k-points, further k-points of its own for the field's response, spin-polarised): 3.2 min on 32 vCPUs (Intel Xeon).", "Together these used 2.4 vCPU-hours."]}}